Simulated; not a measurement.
{"formula": "C16H11Cl4CsO6", "space_group": "P-1", "property": "Seebeck coefficient against doping and temperature", "of": {"carriers": "electrons"}, "method": {"name": "Boltzmann equation at a constant relaxation time, on r²SCAN's bands with spin–orbit coupling and without rVV10", "program": "The DFT code and BoltzTraP2 26.3.1", "known_error": "In our only tests with gaps over 1 eV in r²SCAN, on three oxides and TiCoSb, whose gaps reach 2.2 eV, it fell short of all 14 measured coefficients, typically by a third. Our checks add no k-points between the lines that a note describes, so a value can occasionally be off by several times what they show, above all where many bands cross near an edge, as in a supercell."}, "notes": ["Each mass is that of one parabolic band with as many electrons and the same conductivity or Seebeck coefficient.", "While one sign of carrier conducts, the coefficient depends on how the relaxation time changes with energy, and not on its length. The second set of values has scattering in proportion to the density of states, which in doped crystals missed measurements by more, nearly always falling short, and sometimes had the wrong sign.", "The highest power factor is sought among the dopings of 10¹⁷ to 10²¹ per cm³ that give the coefficient the carriers' own sign, and leave the Fermi level within 0.5 eV of the gap.", "Doping only moves the Fermi level in the static crystal's bands, which is crude at 10²¹ per cm³. Phonon drag and polarons are left out, and whether the crystal can be so doped or so heated isn't calculated.", "The remaining notes are on the crystal's structure and ground state.", "The gap in r²SCAN+rVV10 is typically 20 to 30% too narrow, by our tests."], "caution": "Some of these results are doubtful; see the notes after them.", "values": {"net_doping_per_cm3": [1e+18, 1e+19, 1e+20, 1e+21], "seebeck_coefficient_microvolt_per_K": {"300 K": [-652, -454, -258, -92], "600 K": [-722, -524, -326, -131], "900 K": [-748, -549, -351, -149]}, "seebeck_coefficient_with_scattering_by_density_of_states_microvolt_per_K": {"300 K": [-613, -415, -216, -51], "600 K": [-682, -484, -286, -98], "900 K": [-721, -522, -324, -128]}, "seebeck_coefficient_by_axis_microvolt_per_K": {"best conducting": {"300 K": [-664, -466, -270, -100], "600 K": [-729, -530, -332, -134], "900 K": [-750, -552, -353, -149]}, "second": {"300 K": [-616, -418, -220, -49], "600 K": [-689, -490, -293, -108], "900 K": [-732, -534, -336, -145]}, "third": {"300 K": [-675, -478, -294, -208], "600 K": [-836, -638, -441, -242], "900 K": [-846, -648, -449, -241]}}, "conductivity_over_relaxation_time_1e18_per_ohm_m_s": {"300 K": [0.0064, 0.064, 0.63, 5.2], "600 K": [0.0049, 0.049, 0.48, 4.1], "900 K": [0.0037, 0.037, 0.36, 3.1]}, "conductivity_over_relaxation_time_by_axis_1e18_per_ohm_m_s": {"best conducting": {"300 K": [0.014, 0.14, 1.4, 13], "600 K": [0.012, 0.12, 1.2, 10], "900 K": [0.0092, 0.092, 0.91, 7.9]}, "second": {"300 K": [0.0048, 0.048, 0.45, 2.4], "600 K": [0.0027, 0.027, 0.26, 1.8], "900 K": [0.0018, 0.018, 0.18, 1.4]}, "third": {"300 K": [3.8e-05, 0.00038, 0.0037, 0.04], "600 K": [5.7e-05, 0.00057, 0.0058, 0.071], "900 K": [7.2e-05, 0.00072, 0.0072, 0.079]}}, "fermi_level_above_the_conduction_band_bottom_eV": {"300 K": [-0.14, -0.08, -0.02, 0.08], "600 K": [-0.33, -0.21, -0.09, 0.05], "900 K": [-0.55, -0.37, -0.19, 0.01]}, "conductivity_mass_in_electron_masses": {"300 K": [4.4, 4.4, 4.5, 5.4], "600 K": [5.8, 5.8, 5.9, 6.9], "900 K": [7.6, 7.6, 7.7, 9.0]}, "seebeck_mass_in_electron_masses": {"300 K": [3.4, 3.4, 3.4, 3.3], "600 K": [2.9, 2.9, 2.9, 2.5], "900 K": [2.4, 2.4, 2.4, 2.0]}, "highest_power_factor_over_relaxation_time_1e10_W_per_m_K2_s": {"300 K": 5.4, "600 K": 8.0, "900 K": 7.6}, "doping_at_that_power_factor_per_cm3": {"300 K": 4e+20, "600 K": 5e+20, "900 K": 6e+20}, "seebeck_coefficient_at_that_power_factor_microvolt_per_K": {"300 K": -152, "600 K": -186, "900 K": -197}, "gap_of_these_bands_eV": 3.71}, "structure": {"cell": {"a": 4.842, "b": 7.16, "c": 14.808, "alpha": 99.39, "beta": 94.04, "gamma": 106.13}, "sites": [["Cs", "1a", 0, 0, 0], ["H", "1c", 0, 0.5, 0], ["H", "2i", 0.1421, 0.5597, 0.7381], ["H", "2i", 0.2235, 0.4516, 0.3877], ["H", "2i", 0.3248, 0.5451, 0.8827], ["H", "2i", 0.341, 0.9442, 0.6223], ["H", "2i", 0.5002, 0.5419, 0.2099], ["C", "2i", 0.0305, 0.5763, 0.2867], ["C", "2i", 0.0449, 0.7432, 0.2478], ["C", "2i", 0.2371, 0.5813, 0.3578], ["C", "2i", 0.275, 0.9151, 0.2823], ["C", "2i", 0.3941, 0.6231, 0.0831], ["C", "2i", 0.3907, 0.4186, 0.8495], ["C", "2i", 0.4625, 0.7529, 0.3899], ["C", "2i", 0.4844, 0.9211, 0.3522], ["O", "2i", 0.1469, 0.2485, 0.8211], ["O", "2i", 0.1718, 0.4692, 0.0548], ["O", "2i", 0.4323, 0.7841, 0.0596], ["Cl", "2i", 0.2935, 0.1279, 0.2387], ["Cl", "2i", 0.2793, 0.2395, 0.5212]], "relaxed_in": "r²SCAN+rVV10", "starting_structure": "a measured one from the Crystallography Open Database"}, "ground_state": {"method": "r²SCAN+rVV10", "program": "dft", "energy_above_hull_meV_per_atom": 271, "magnetic_order": "none"}, "notes_on_the_results": {"notes": ["The bands have a gap of 3.71 eV, against a gap of 3.71 eV without spin–orbit coupling.", "The sums count the calculated bands' states within 1.2 eV of the band edges, with BoltzTraP2's limit on the Fermi function's argument (fd._FD_XMAX) set to 60. For the second set, our script finds the mean squared velocity at each energy in bins of 0.005 meV, on up to eight randomly shifted k-meshes.", "BoltzTraP2 interpolated the bands from 436 k-points that symmetry leaves distinct, and misses further points near the edges by about 1 meV. The crystal's lattice planes lie up to 14.5 Å apart, so each k-point near a band edge was put on a line of 16 across the zone, at right angles to those planes. As a check, the sums were repeated with lines of half as many, and with a Fourier series that is smoother from one line to the next, each time with other random shifts. That changes the given tables of Seebeck coefficients and conductivities by 5% or less, with a coefficient's size taken as at least 86 μV/K and at most 500.", "The values without an axis are for grains of all orientations side by side. In so low a symmetry the axes are the conductivity's principal ones, which are found anew at each doping and temperature. It can conduct under 5% as well along the third as it does at best, so the coefficient there is of little use."]}, "run_times": {"this_property": ["r²SCAN single point, 2 runs (38 atoms): 12 s (24 k-points) and 16 s (96 k-points) on 16 vCPUs (AMD EPYC).", "r²SCAN single point with band energies, 2 runs (38 atoms, 24 k-points): 14 s (bands at 52 k-points) and 19 s (bands at 102 k-points) on 16 vCPUs (AMD EPYC).", "r²SCAN+SOC single point with band energies, 2 runs (38 atoms, 24 k-points): 53 s (bands at 50 k-points) and 76 s (bands at 47 k-points) on 16 vCPUs (Intel Xeon).", "r²SCAN+SOC single point with band energies, 2 runs (38 atoms, 24 k-points): 4.1 min (bands at 192 k-points) and 4.2 min (bands at 193 k-points) on 16 vCPUs (Intel Xeon).", "BoltzTraP2, band interpolation and Boltzmann transport, 3 runs (38 atoms, 12 bands): from 11 s (220 irreducible k-points) to 28 s (436 irreducible k-points) on 4 vCPUs (AMD EPYC), summing to 63 s.", "Together these used 3.1 vCPU-hours."]}}